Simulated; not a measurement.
{"formula": "C14H13BrN2O2S", "space_group": "P-1", "property": "electric field gradients and quadrupole couplings", "method": {"name": "r²SCAN+rVV10", "program": "dft", "known_error": "In our tests on 74 crystals, 83 quadrupole couplings of various elements lay typically 10% from the measured ones, and within 25% four times in five, though small ones can be far off."}, "notes": ["The gradients are for atoms at rest. Vzz is the tensor's principal value of largest size. A coupling is the size of eQVzz/h, for the isotope's tabulated quadrupole moment Q (Stone, IAEA, INDC(NDS)-0833, 2021). A site's number counts its element's sites in the structure's order.", "Our tests had no ²H, and no ¹⁴N in a molecule. Where water or a CH₃, NH₃ or NH₄ group turns, a measured coupling is an average, and can be far smaller.", "The remaining notes are on the crystal's structure and ground state.", "In a crystal of molecules, the gap in r²SCAN+rVV10 was typically 35 to 45% narrower than by G₀W₀ in our tests."], "caution": "Some of these results are doubtful; see the notes after them.", "structure": {"cell": {"a": 5.913, "b": 9.27, "c": 12.599, "alpha": 96.75, "beta": 96.78, "gamma": 92.06}, "sites": [["C", "2i", 0.0495, 0.2572, 0.4884], ["C", "2i", 0.0615, 0.1017, 0.3204], ["C", "2i", 0.1492, 0.9646, 0.6676], ["C", "2i", 0.1592, 0.2118, 0.3999], ["C", "2i", 0.1618, 0.8077, 0.5036], ["C", "2i", 0.1779, 0.0671, 0.2264], ["C", "2i", 0.2336, 0.5652, 0.711], ["C", "2i", 0.2616, 0.9193, 0.5801], ["C", "2i", 0.2594, 0.3515, 0.8177], ["C", "2i", 0.2912, 0.5648, 0.0997], ["C", "2i", 0.3611, 0.4769, 0.788], ["C", "2i", 0.3786, 0.2684, 0.8878], ["C", "2i", 0.3964, 0.6893, 0.0721], ["C", "2i", 0.4141, 0.4821, 0.1688], ["H", "2i", 0.0541, 0.529, 0.6939], ["H", "2i", 0.0844, 0.3181, 0.7858], ["H", "2i", 0.126, 0.3425, 0.5494], ["H", "2i", 0.1165, 0.5329, 0.068], ["H", "2i", 0.227, 0.0498, 0.7286], ["H", "2i", 0.2446, 0.6802, 0.743], ["H", "2i", 0.3226, 0.2639, 0.3917], ["H", "2i", 0.3242, 0.1392, 0.2188], ["H", "2i", 0.2943, 0.173, 0.9108], ["H", "2i", 0.3063, 0.5569, 0.6346], ["H", "2i", 0.3327, 0.3838, 0.1888], ["H", "2i", 0.3702, 0.0258, 0.07], ["H", "2i", 0.4263, 0.9693, 0.5728], ["O", "2i", 0.0176, 0.7364, 0.9569], ["O", "2i", 0.3806, 0.8423, 0.9094], ["N", "2i", 0.1115, 0.9614, 0.1526], ["N", "2i", 0.2274, 0.9575, 0.0648], ["S", "2i", 0.2424, 0.801, 0.9897], ["Br", "2i", 0.321, 0.7373, 0.3869]], "relaxed_in": "r²SCAN+rVV10", "starting_structure": "a measured one from the Crystallography Open Database"}, "values": {"sites": {"C1": {"Vzz_1e21_V_per_m2": 2.53, "asymmetry": 0.22}, "C2": {"Vzz_1e21_V_per_m2": 2.53, "asymmetry": 0.33}, "C3": {"Vzz_1e21_V_per_m2": 3.06, "asymmetry": 0.07}, "C4": {"Vzz_1e21_V_per_m2": 2.82, "asymmetry": 0.16}, "C5": {"Vzz_1e21_V_per_m2": -3.52, "asymmetry": 0.61}, "C6": {"Vzz_1e21_V_per_m2": 2.23, "asymmetry": 0.42}, "C7": {"Vzz_1e21_V_per_m2": 0.73, "asymmetry": 0.82}, "C8": {"Vzz_1e21_V_per_m2": 2.61, "asymmetry": 0.26}, "C9": {"Vzz_1e21_V_per_m2": 2.82, "asymmetry": 0.05}, "C10": {"Vzz_1e21_V_per_m2": 3.28, "asymmetry": 0.23}, "C11": {"Vzz_1e21_V_per_m2": 3.45, "asymmetry": 0.2}, "C12": {"Vzz_1e21_V_per_m2": 3.19, "asymmetry": 0.19}, "C13": {"Vzz_1e21_V_per_m2": -2.16, "asymmetry": 0.25}, "C14": {"Vzz_1e21_V_per_m2": 2.73, "asymmetry": 0.1}, "H1": {"Vzz_1e21_V_per_m2": 2.8, "asymmetry": 0.03, "isotope": "2H", "quadrupole_coupling_size_MHz": 0.193, "highest_NQR_line_MHz": 0.147}, "H2": {"Vzz_1e21_V_per_m2": 2.82, "asymmetry": 0.06, "isotope": "2H", "quadrupole_coupling_size_MHz": 0.195, "highest_NQR_line_MHz": 0.149}, "H3": {"Vzz_1e21_V_per_m2": 2.91, "asymmetry": 0.07, "isotope": "2H", "quadrupole_coupling_size_MHz": 0.201, "highest_NQR_line_MHz": 0.154}, "H4": {"Vzz_1e21_V_per_m2": 2.9, "asymmetry": 0.04, "isotope": "2H", "quadrupole_coupling_size_MHz": 0.2, "highest_NQR_line_MHz": 0.152}, "H5": {"Vzz_1e21_V_per_m2": 2.87, "asymmetry": 0.05, "isotope": "2H", "quadrupole_coupling_size_MHz": 0.198, "highest_NQR_line_MHz": 0.151}, "H6": {"Vzz_1e21_V_per_m2": 2.75, "asymmetry": 0.02, "isotope": "2H", "quadrupole_coupling_size_MHz": 0.19, "highest_NQR_line_MHz": 0.143}, "H7": {"Vzz_1e21_V_per_m2": 2.85, "asymmetry": 0.07, "isotope": "2H", "quadrupole_coupling_size_MHz": 0.197, "highest_NQR_line_MHz": 0.151}, "H8": {"Vzz_1e21_V_per_m2": 2.63, "asymmetry": 0.11, "isotope": "2H", "quadrupole_coupling_size_MHz": 0.182, "highest_NQR_line_MHz": 0.141}, "H9": {"Vzz_1e21_V_per_m2": 2.79, "asymmetry": 0.06, "isotope": "2H", "quadrupole_coupling_size_MHz": 0.193, "highest_NQR_line_MHz": 0.148}, "H10": {"Vzz_1e21_V_per_m2": 2.77, "asymmetry": 0.02, "isotope": "2H", "quadrupole_coupling_size_MHz": 0.192, "highest_NQR_line_MHz": 0.144}, "H11": {"Vzz_1e21_V_per_m2": 2.89, "asymmetry": 0.06, "isotope": "2H", "quadrupole_coupling_size_MHz": 0.2, "highest_NQR_line_MHz": 0.153}, "H12": {"Vzz_1e21_V_per_m2": 2.91, "asymmetry": 0.24, "isotope": "2H", "quadrupole_coupling_size_MHz": 0.201, "highest_NQR_line_MHz": 0.163}, "H13": {"Vzz_1e21_V_per_m2": 2.88, "asymmetry": 0.07, "isotope": "2H", "quadrupole_coupling_size_MHz": 0.199, "highest_NQR_line_MHz": 0.153}, "O1": {"Vzz_1e21_V_per_m2": 11.4, "asymmetry": 0.27, "isotope": "17O", "quadrupole_coupling_size_MHz": 7.04, "highest_NQR_line_MHz": 2.08}, "O2": {"Vzz_1e21_V_per_m2": 12.3, "asymmetry": 0.22, "isotope": "17O", "quadrupole_coupling_size_MHz": 7.59, "highest_NQR_line_MHz": 2.25}, "N1": {"Vzz_1e21_V_per_m2": -10.6, "asymmetry": 0.39, "isotope": "14N", "quadrupole_coupling_size_MHz": 5.24, "highest_NQR_line_MHz": 4.45}, "N2": {"Vzz_1e21_V_per_m2": -10.8, "asymmetry": 0.4, "isotope": "14N", "quadrupole_coupling_size_MHz": 5.33, "highest_NQR_line_MHz": 4.53}, "S": {"Vzz_1e21_V_per_m2": 4.52, "asymmetry": 0.36, "isotope": "33S", "quadrupole_coupling_size_MHz": 7.58, "highest_NQR_line_MHz": 3.87}, "Br": {"Vzz_1e21_V_per_m2": 73.1, "asymmetry": 0.11, "Vzz_axis": "towards a neighbouring C", "isotope": "79Br", "quadrupole_coupling_size_MHz": 546, "highest_NQR_line_MHz": 273}}}, "ground_state": {"method": "r²SCAN+rVV10", "program": "dft", "energy_above_hull_meV_per_atom": 293, "magnetic_order": "none"}, "notes_on_the_results": {"notes": ["By Löwdin's projections, Br's p orbital along the axis of Vzz holds 1.20 electrons, and the two across it 1.94 each on average. These counts move charge from anions to cations, so they compare only between sites with like neighbours, and to about 0.03 electron. In our tests such counts followed large changes of a gradient, but not always those of about 10%.", "Where the asymmetry is near 1, Vzz's sign and axis say little."]}, "run_times": {"this_property": ["r²SCAN+rVV10 single point with electric field gradients (66 atoms, 72 k-points): 23 s on 16 vCPUs (AMD EPYC).", "r²SCAN+rVV10 single point (66 atoms, 72 k-points): 62 s on 16 vCPUs (Intel Xeon).", "Together these used 23 vCPU-minutes."]}}